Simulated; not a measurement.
{"formula": "V5S4", "space_group": "I4/m", "property": "altermagnetism and spin splitting", "method": {"name": "r²SCAN", "program": "dft", "known_error": "Its classing of a given order agreed with a second analysis for all 137 antiferromagnets in our tests, so it is as sure as the calculated order and structure."}, "notes": ["In the calculated order, spins are opposed in all of the V1–V2 pairs at 2.66 Å and in none of the V2–V2 pairs at 2.97 Å. An element's sites are numbered as they come in the structure. The real crystal's pattern can be another.", "The remaining notes are on the crystal's structure and ground state.", "r²SCAN can give a metal moments that are too large, or that the real one lacks, and can choose the wrong order."], "structure": {"cell": {"a": 9.061, "c": 3.248}, "sites": [["V", "2a", 0, 0, 0], ["V", "8h", 0.3017, 0.3798, 0], ["S", "8h", 0.0641, 0.2697, 0]], "relaxed_in": "r²SCAN", "starting_structure": "a measured one from the Crystallography Open Database"}, "values": {"is_altermagnet": false, "largest_spin_moment_within_a_sphere_μB": 1.36}, "ground_state": {"method": "r²SCAN", "program": "dft", "energy_above_hull_meV_per_atom": 96, "magnetic_order": "antiferromagnetic"}, "notes_on_the_results": {"notes": ["It isn't an altermagnet, since a translation takes one spin's atoms to the other's, which makes the two spins' bands the same at every k-point. None of the orders that were searched is one."]}}